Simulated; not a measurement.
{"formula": "Ca2CuAu4Ga3", "space_group": "P-4m2", "property": "orbital make-up of the electronic states", "method": {"name": "r²SCAN, with Löwdin's projections of the states", "program": "our DFT code", "known_error": "In our tests on 61 crystals, our DFT code and VASP agreed within 0.05 eV on a centre and 1 point on a share nine times in ten, but another choice of orbitals often changes a share by 10 to 60% of itself, and typically moves a centre by 0.1 eV, or by 0.3 for an early metal's d and 0.7 for a metal's p."}, "notes": ["Our DFT code projects the states on free atoms' orbitals, made orthogonal by Löwdin's method, and our own script averages over energy, so counts and shares are approximate.", "A shell's centre is the mean energy of the middle 80% of its filled states, over all its element's atoms, and its marks are the means around their 10% and 90% points. Its count includes its share of the bonds, so a formally empty shell has one too.", "Energies are from the Fermi level, and states are counted down to −12 eV, or −17 for Ga 4s and Ga 4p. A shell may have gaps between its marks, so its centre is a mean and needn't be a level. Weight in a distant band can pull a mark far out, and the centre too.", "Densities of states are of both spins, and are converged to about 5%, except beside narrow peaks and in dips. Those at the Fermi level are averaged over about 0.1 eV, so beside a steep edge they take in its tail.", "The rest of the states lies in shells that aren't named, such as most elements' outer s, or in no orbital, as between the atoms. Most metals' empty p shells aren't projected on, so their neighbours' counts and shares take in part of that weight.", "The empty d shell of Ca is projected on for the shares, and not for the counts.", "The d shell of Ca is wide enough to take in part of the neighbours' states, so its weight at the Fermi level can be too high.", "These states are calculated without spin–orbit coupling, which would split Au 5d."], "structure": {"cell": {"a": 4.371, "c": 10.462}, "sites": [["Ca", "2g", 0, 0.5, 0.2464], ["Cu", "1a", 0, 0, 0], ["Au", "1c", 0.5, 0.5, 0.5], ["Au", "1d", 0, 0, 0.5], ["Au", "2g", 0, 0.5, 0.8696], ["Ga", "1b", 0.5, 0.5, 0], ["Ga", "2g", 0, 0.5, 0.6316]], "relaxed_in": "r²SCAN", "starting_structure": "a calculated one from the Alexandria database"}, "values": {"filled_shells": {"Cu 3d": {"electrons_per_atom": 9.8, "centre_eV": -2.49, "lower_mark_eV": -4.1, "upper_mark_eV": -1.9}, "Au 5d": {"electrons_per_atom": 9.6, "centre_eV": -5.18, "lower_mark_eV": -6.3, "upper_mark_eV": -3.7}, "Ga 4s": {"electrons_per_atom": 1.5, "centre_eV": -6.57, "lower_mark_eV": -9.1, "upper_mark_eV": -1.4}, "Ga 4p": {"electrons_per_atom": 2.7, "centre_eV": -3.17, "lower_mark_eV": -6.4, "upper_mark_eV": -0.4}}, "states_at_the_fermi_level_per_eV_per_atom": 0.41, "mean_states_per_eV_per_atom_in_ranges_from_the_fermi_level": {"−1.5 to 0 eV": 0.38, "−0.3 to 0 eV": 0.4, "0 to 0.3 eV": 0.43, "0 to 1.5 eV": 0.38}, "shares_at_the_fermi_level_percent": {"Ga 4p": 47, "Ca 3d": 19, "Au 5d": 10, "Ga 4s": 5, "Cu 3d": 2, "the rest": 17}, "states_at_the_fermi_level_per_eV_per_atom_of_its_element": {"Ca 3d": 0.38, "Cu 3d": 0.1, "Au 5d": 0.1, "Ga 4s": 0.069, "Ga 4p": 0.64}}, "ground_state": {"method": "r²SCAN", "program": "our DFT code", "energy_above_hull_meV_per_atom": 39, "magnetic_order": "none"}, "notes_on_the_results": {"notes": ["Within 1.5 eV of the Fermi level the density of states, per eV and atom and averaged over about 0.1 eV, is highest (0.45) at −1.00 eV. Within 1.5 eV of the Fermi level it is lowest (0.28) at the lower end of that range."]}, "run_times": {"this_property": ["Our DFT code, r²SCAN single point with density of states, 2 runs (10 atoms, 256 k-points, 1,575-point k-mesh for the density of states): 29 to 35 s each on 16 vCPUs (AMD EPYC).", "Of these, the runs added for the analysis of the shells (methods run: r²SCAN) used 7.7 vCPU-minutes.", "Of these, the runs added for the analysis of the Fermi level (methods run: r²SCAN) used 9.3 vCPU-minutes.", "A calculation may also rest on runs that weren't added for it."]}}